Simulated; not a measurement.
{"formula": "Ta2Rh2InSb", "space_group": "I-42d", "property": "Bader charges", "method": {"name": "r²SCAN, with Bader's analysis of the density", "program": "our DFT code", "known_error": "In our tests on over 100 crystals, our DFT code's and VASP's mean charges of an element differed by 0.01 e in the median, and by about 0.3 e at most, in perchlorates, where our DFT code's match a calculation with all the electrons."}, "notes": ["A Bader charge is not an oxidation state: in a salt it's usually smaller, and in an alloy it also counts how the atoms share the space.", "Our own script averages the atoms' charges, and gives any maximum of the density on a bond between two like atoms of a non-metal or metalloid to those atoms.", "The values leave out spin–orbit coupling.", "The remaining notes are on the crystal's structure and ground state.", "In an intermetallic compound, boride, carbide or silicide of a transition metal, the gap in r²SCAN can be too wide as well as too narrow."], "values": {"mean_charges_e": {"Ta": 1.37, "Rh": -1.43, "In": 0.15, "Sb": -0.04}, "mean_basin_volumes_Å3": {"Ta": 16.2, "Rh": 21.1, "In": 19.6, "Sb": 22.3}}, "structure": {"cell": {"a": 6.15, "c": 12.325}, "sites": [["Ta", "8c", 0, 0, 0.2463], ["Rh", "8d", 0.2592, 0.25, 0.125], ["In", "4a", 0, 0, 0], ["Sb", "4b", 0, 0, 0.5]], "relaxed_in": "r²SCAN", "starting_structure": "a calculated one from the Open Quantum Materials Database"}, "ground_state": {"method": "r²SCAN", "program": "our DFT code", "energy_above_hull_meV_per_atom": 19, "magnetic_order": "none"}, "run_times": {"this_property": ["Our DFT code, r²SCAN single point with Bader charges (12 atoms, 200 k-points): 58 s on 4 vCPUs (AMD EPYC)."]}}